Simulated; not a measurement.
{"formula": "V2CrRh5", "space_group": "Pbam", "property": "magnetic ground state among collinear orders", "method": {"name": "r²SCAN", "program": "dft", "known_error": "On metals of V to Ni other than oxides and halides in our tests, it told rightly whether a magnet has a net moment or is an antiferromagnet in 82 of 96, made strong magnets' net moments 14% too large on average, and gave moments to 13 of 22 that have no magnetic order. Its competing phases and elements may have used any of our builds. Put on one zero, their energies agreed within 0.13 meV per atom in nine of ten, but about one magnetic run in fifty ended in another state."}, "notes": ["The moments are spins alone, and a site's is that within a sphere whose radius is about 0.4 of its atom's shortest bond.", "r²SCAN puts the magnetic metals Cr, Fe and Co too low in energy beside many of their compounds, so one that has been made can seem unstable, most of all where that element is among its competing phases.", "Plain r²SCAN's moments in the antiferromagnetic metals that we tested were about right where the measured ones are large, but 1 to 2 μB too high where those are about 2 μB or less. Plain r²SCAN also gives moments, small or large, to many metals that have no magnetic order."], "caution": "Some of these results are doubtful; see the notes after them.", "structure": {"cell": {"a": 5.323, "b": 10.614, "c": 3.818}, "sites": [["V", "4g", 0.2208, 0.3678, 0], ["Cr", "2b", 0, 0, 0.5], ["Rh", "2d", 0, 0.5, 0.5], ["Rh", "4g", 0.233, 0.1203, 0], ["Rh", "4h", 0.023, 0.7524, 0.5]], "relaxed_in": "r²SCAN", "starting_structure": "a calculated one from the Alexandria database"}, "values": {"magnetic_order": "antiferromagnetic", "kind_of_order_is_decided_in_this_method": true, "net_moment_μB_per_formula_unit": 0.0, "site_moments_μB": {"Cr": [2.75, -2.75]}, "list_of_orders": [{"order": "the ground state's order (spins opposed in all of the Cr–Cr pairs at 3.82 Å, none at 5.32 Å and all at 5.94 Å)", "energy_meV_per_magnetic_atom": -47}, {"order": "spins opposed in all of the Cr–Cr pairs at 3.82 Å, none at 5.32 Å and half at 5.94 Å", "energy_meV_per_magnetic_atom": -37}, {"order": "spins opposed in all of the Cr–Cr pairs at 3.82 Å, none at 5.32 Å and none at 5.94 Å", "energy_meV_per_magnetic_atom": -24}, {"order": "parallel spins", "energy_meV_per_magnetic_atom": 0}]}, "ground_state": {"method": "r²SCAN", "program": "dft", "energy_above_hull_meV_per_atom": 23}, "notes_on_the_results": {"notes": ["By their coarse meshes of k-points, the list's energies can be several meV off.", "Spins are opposed in all of the Cr–Cr pairs at 3.82 Å and in none at 5.32 Å.", "This is the lowest state found from nine collinear starts. The list's distances and energies, per Cr, are from rougher runs with fewer k-points, on the structure relaxed from parallel spins. With the two compared states relaxed and with the full k-points, this state lies 46 meV per Cr below the state whose large Cr spins are parallel. The list leaves out further states, from +2.1 up."]}}